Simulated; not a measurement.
{"formula": "Li6PdH8", "space_group": "Fm-3m", "property": "magnetic ground state among collinear orders", "method": {"name": "r²SCAN", "program": "dft", "known_error": "On metals with no moment on V to Ni or in an f shell in our tests, it told rightly whether a magnet has a net moment or is an antiferromagnet in 4 of 7, gave moments to 7 of 18 that have no magnetic order, and made weak magnets' moments several times too large. Its competing phases and elements may have used any of our builds. Put on one zero, their energies agreed within 0.13 meV per atom in nine of ten, but about one magnetic run in fifty ended in another state."}, "notes": ["The moments are spins alone, and a site's is that within a sphere whose radius is about 0.4 of its atom's shortest bond.", "A label such as H2 counts that element's sites, in the structure's order."], "caution": "Some of these results are doubtful; see the notes after them.", "values": {"magnetic_order": "antiferromagnetic", "kind_of_order_is_decided_in_this_method": true, "net_moment_μB_per_formula_unit": 0.0, "site_moments_μB": {"Pd": [0.36, -0.36], "H2": [0.03, -0.03]}, "list_of_orders": [{"order": "the ground state's order (spins opposed in 2/3 of the Pd–Pd pairs at 5.68 Å)", "energy_meV_per_magnetic_atom": -18.7}, {"order": "no moments", "energy_meV_per_magnetic_atom": 0}, {"order": "parallel spins (0.2 μB on Pd)", "energy_meV_per_magnetic_atom": 6.3}]}, "structure": {"cell": {"a": 8.031}, "sites": [["Li", "24d", 0, 0.25, 0.25], ["Pd", "4a", 0, 0, 0], ["H", "8c", 0.25, 0.25, 0.25], ["H", "24e", 0.2213, 0, 0]], "relaxed_in": "r²SCAN", "starting_structure": "a calculated one, made by putting other elements into a structure from the Materials Project or the Crystallography Open Database and relaxing it with the learned potential PET-OMat"}, "ground_state": {"method": "r²SCAN", "program": "dft", "energy_above_hull_meV_per_atom": 61}, "notes_on_the_results": {"notes": ["By their coarse meshes of k-points, the list's energies can be several meV off.", "Spins are opposed in 2/3 of the Pd–Pd pairs at 5.68 Å and in none at 8.03 Å. The spins form alternating (100) layers, 4.0 Å apart. Only some starts reach its moments, and DFT often gives such a metal moments that the real one lacks, so this one's may not be real.", "This is the lowest state found from five collinear starts. The list's distances and energies, per Pd, are from rougher runs with fewer k-points, on the structure relaxed from parallel spins. With the two compared states relaxed and with the full k-points, this state lies 17.7 meV per Pd below the state without moments.", "In its magnetic order, a distortion strains the crystal by up to 0.3%, which is averaged out in the structure that is given.", "The ground state's Fermi level lies about 1.9 eV above a gap of about 0.8 eV, with 4 electrons between them for every 30 atoms."]}}